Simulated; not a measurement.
{"film": "amorphous Al₂SiO₅", "guest": "V", "charge": "+2", "method": "Plane-wave PAW DFT in our DFT code, at Γ, in fixed periodic cells with one added atom of the guest. Many starts were proposed by a learned potential, and r²SCAN found every structure here, with a cutoff of 330 eV, coarse grids and a held total spin. Energies are single points at those structures, with a free spin and the program's search for lower electronic states, in r²SCAN, r²SCAN+rVV10 and PBEsol at 570 eV, and in HSE06 and DD-PBE0 at 510 eV. (The cutoffs are smooth, and the program's warnings quote their upper ends, 10% higher.) Another method may prefer another site, spin or path than r²SCAN's. DD-PBE0 is PBE0 with 1/ε∞ of exact exchange, here 0.39. A full shell with a wide gap was tested for a magnetic state only in r²SCAN. There is no spin–orbit coupling, and no thermal or zero-point term. A cell's highest filled and lowest empty Kohn–Sham levels are given where they lie at the guest, shifted for its images, which can put them outside the gap.", "cells": "The film is modelled by 6 periodic cells, with no surface, which were chosen from 8 for a low energy, a wide gap and few dangling bonds. First the learned potential PET-MAD-S 1.6 quenched them from the melt at a median rate of about 70 K/ps, with springs to keep hot anions from pairing. r²SCAN, in an earlier build of our DFT code, then aged each by keeping whichever of over 100 local disturbances lowered it, and r²SCAN+rVV10 relaxed it to zero stress. This record uses 2 of them.", "check_against_measurements": "This film and charge haven't been checked. In the method's main check, which it missed, singly charged ions' barriers in SiO₂ and As₂Se₃ were about a quarter too low. Six looser comparisons were from 56% too low to 31% too high, and four disputed or doubtful measurements were missed by factors of 2 to 9.", "known_errors": "Cells' barriers scatter by a median 21% of their mean. A missed chain leaves a barrier too high, and a missed site too low. Searched twice as hard from another seed, 11 barriers under 2.8 eV moved by a mean of 7% (37% at worst). Higher ones are usually too high: 11 moved by a mean of 12% (39% at worst), mostly downwards. The RPA, at r²SCAN's structures, differed from 113 full shells' barriers by a mean of 4%, and VASP's r²SCAN from 14 barriers by 1%. In cells four times as large, 9 barriers at charge +1 moved by a mean of 1.4%, and 3 other saddles weren't found again. Real films have rarer and deeper traps, and other defects, than a few small cells do.", "film_alone": {"atoms_in_a_cell": {"Al": 28, "O": 70, "Si": 14}, "density_g_per_cm3": 2.85, "r²SCAN_permittivity_at_Γ_as_a_median_of_three_cells": {"static": 6.53, "optical": 2.55}, "gap_at_Γ_eV": {"r²SCAN": 4.64, "r²SCAN+rVV10": 4.55, "PBEsol": 3.92, "HSE06": 5.75, "DD-PBE0": 7.94}}, "definitions": "A cell's barrier is the highest top on the lowest chain of hops found that takes the guest from its lowest site to a site at least 10 Å away, and counts from the lowest site. The search, in r²SCAN, pulled the guest from the low sites in many directions, ran elastic bands between some of them, converged the saddles that mattered, and relaxed to both sides of each. The other methods were run only at the first site and r²SCAN's one or two highest tops, so they can miss their own highest. It's that atom's own barrier, with no field and no other defect. The charge is the whole cell's, and the barrier has no correction for its images. The film's strain energy is that of its atoms as they stand, with the guest taken away, over the untouched film. Its lasting change compares the last site with the first, each emptied and relaxed. Two of the film's atoms count as bonded up to 0.33 Å over their covalent radii's sum, unless both are Si, Ge, B or P and they share two or more N, O or C neighbours. A bond is listed as broken or made only if their distance also changes by over 0.5 Å, and a metal's contacts with metals, Si or Ge aren't listed.", "this_charge's_mean_energy_over_the_stablest_at_mid-gap_eV": {"r²SCAN": 0.0, "HSE06": 0.0}, "mean_barrier_eV": {"r²SCAN": 2.47, "r²SCAN+rVV10": 2.45, "PBEsol": 2.35, "HSE06": 2.49, "DD-PBE0": 2.62}, "methods_spread_percent_of_r²SCAN's": 11, "methods_agree_on_the_cells'_order": true, "rates": {"about": "log₁₀ of the rate a second of such a move, from each method's mean barrier, with an assumed prefactor of 10¹³ a second, no field, and the film and the charge unchanged. An error of 0.2 eV is 1.5 powers of ten at 400 °C.", "100 °C": {"r²SCAN": -20.4, "r²SCAN+rVV10": -20.1, "PBEsol": -18.7, "HSE06": -20.6, "DD-PBE0": -22.4, "r²SCAN's_slowest_and_fastest_cells": [-21.8, -18.9]}, "400 °C": {"r²SCAN": -5.5, "r²SCAN+rVV10": -5.3, "PBEsol": -4.6, "HSE06": -5.6, "DD-PBE0": -6.6, "r²SCAN's_slowest_and_fastest_cells": [-6.3, -4.7]}}, "by_cell": {"cell 1": {"search": "414 pulls and 18 bands met 168 sites and 33 converged saddles, in 14,620 force calls, of which the last 4,027 gained little or nothing. It had gone on from a lower site that was found after it first ended.", "barrier_eV": {"r²SCAN": 2.36, "r²SCAN+rVV10": 2.38, "PBEsol": 2.27, "HSE06": 2.29, "DD-PBE0": 2.27}, "r²SCAN": {"lowest_site": {"film's_bonds_changed": {"broken": {"Al–O": 2}, "made": {"Al–O": 2, "Si–O": 1}}, "neighbours_Å": "O 2.02, O 2.07, O 2.25, O 2.33, O 2.45", "guest's_Bader_charge_e": 1.51, "cell's_moment_μB": 3.0, "guest's_Hirshfeld_moment_μB": 2.71, "highest_filled_level": {"over_the_film's_valence_edge_eV": 1.19, "share_on_the_guest": 0.86}, "film's_strain_energy_eV": 2.38, "atoms_within_3.6_Å_of_the_guest_xyz": "O 1.83 -0.20 0.84; O -0.41 1.74 1.05; O 0.09 1.76 -1.39; O 0.62 -2.07 -0.87; O 0.16 -1.70 1.75; Al 1.88 -2.18 0.69; Al 0.44 2.95 -0.03; O -3.11 -0.09 -0.45; Si -1.41 -2.17 1.79; O -2.36 -0.84 1.98; Si -0.55 1.45 -2.86; Al 1.56 -0.54 2.83; Si -0.41 1.80 2.71; Al -1.08 -2.96 -1.12; O -1.89 0.50 -2.77; O 2.22 2.56 0.25; Al 3.00 1.15 1.12; O 0.34 0.59 3.34; O -1.79 -2.89 0.43; O 0.37 0.17 -3.46; O -1.99 -1.94 -2.26"}, "highest_top": {"distance_from_the_lowest_site_Å": 6.1, "film's_bonds_changed_since_then": {"broken": {"Al–O": 3, "Si–O": 1}, "made": {"Al–O": 2}}, "neighbours_Å": "O 1.99, O 2.10, O 2.16, O 2.22", "guest's_Bader_charge_e": 1.48, "cell's_moment_μB": 3.0, "guest's_Hirshfeld_moment_μB": 2.6, "highest_filled_level": {"over_the_film's_valence_edge_eV": 1.0, "share_on_the_guest": 0.79}, "lowest_empty_level": {"over_the_film's_valence_edge_eV": 2.62, "share_on_the_guest": 0.82}, "film's_strain_energy_eV": 3.02, "atoms_within_3.6_Å_of_the_guest_xyz": "O 1.03 -1.35 1.03; O -0.90 0.95 -1.64; O -1.57 -1.30 -0.71; O 1.64 1.26 0.82; Si -1.14 -0.59 -2.10; Al 1.29 -0.02 2.12; O 0.34 -1.18 -2.47; O -1.74 2.12 0.72; O -0.40 -0.15 2.81; O 2.56 -0.99 -1.10; Al -1.30 2.52 -0.91; Al 3.14 0.57 -0.36; O 0.39 3.16 -0.60; Al 2.63 -2.06 0.39; Al -2.98 -1.64 0.30; O -2.10 -2.05 1.79; Si -1.00 -1.69 2.92"}, "hops": [{"top_eV": 1.04, "top_is": "the highest point of a pull or a band, as no saddle converged", "neighbours_at_the_top_Å": "O 2.00, O 2.16, O 2.19, O 2.57, O 2.69, O 2.73", "next_site_eV": 0.06, "neighbours_there_Å": "O 2.03, O 2.07, O 2.26, O 2.33, O 2.52", "guest_moves_Å": 0.0, "film's_largest_move_Å": 0.5, "lesser_sites_passed": 1}, {"top_eV": 1.81, "neighbours_at_the_top_Å": "O 2.07, O 2.13, O 2.15, O 2.23", "next_site_eV": 0.73, "neighbours_there_Å": "O 2.06, O 2.14, O 2.17, O 2.18, O 2.25, O 2.54", "guest_moves_Å": 5.0, "film's_largest_move_Å": 0.7, "lesser_sites_passed": 4}, {"top_eV": 1.56, "neighbours_at_the_top_Å": "O 2.06, O 2.11, O 2.18, O 2.21, O 2.30, O 2.63", "next_site_eV": 0.39, "neighbours_there_Å": "O 2.04, O 2.12, O 2.18, O 2.19, O 2.31, O 2.71", "guest_moves_Å": 0.1, "film's_largest_move_Å": 1.5, "lesser_sites_passed": 1}, {"top_eV": 2.04, "neighbours_at_the_top_Å": "O 2.02, O 2.05, O 2.07, O 2.21, O 2.54", "next_site_eV": 0.51, "neighbours_there_Å": "O 1.99, O 2.12, O 2.14, O 2.28, O 2.35, O 2.48", "guest_moves_Å": 3.7, "film's_largest_move_Å": 1.0, "lesser_sites_passed": 5}, {"top_eV": 2.36, "neighbours_at_the_top_Å": "O 1.99, O 2.10, O 2.16, O 2.22", "next_site_eV": 0.75, "neighbours_there_Å": "O 2.00, O 2.23, O 2.25, O 2.41, O 2.56", "guest_moves_Å": 6.5, "film's_largest_move_Å": 1.0, "lesser_sites_passed": 9}, {"top_eV": 1.79, "top_is": "a site with next to no barrier beside it", "neighbours_at_the_top_Å": "O 2.04, O 2.06, O 2.17, O 2.29, O 2.43, O 2.43", "next_site_eV": 1.79, "neighbours_there_Å": "O 2.04, O 2.06, O 2.17, O 2.29, O 2.43, O 2.43", "guest_moves_Å": 1.9, "film's_largest_move_Å": 0.4, "lesser_sites_passed": 1}], "film's_bonds_changed_at_the_end": {"broken": {"Al–O": 2, "Si–O": 2}, "made": {"Al–O": 3, "Si–O": 1}}, "lasting_change_in_the_film_eV": 0.99}}, "cell 2": {"search": "7 paths that a learned potential proposed, 214 pulls and 14 bands met 109 sites and 26 converged saddles, in 7,572 force calls, of which the last 3,800 gained little or nothing.", "barrier_eV": {"r²SCAN": 2.58, "r²SCAN+rVV10": 2.53, "PBEsol": 2.42, "HSE06": 2.69, "DD-PBE0": 2.98}, "r²SCAN": {"lowest_site": {"film's_bonds_changed": {"broken": {"Al–O": 4, "Si–O": 1}, "made": {"Al–O": 2, "Si–O": 1}}, "neighbours_Å": "O 2.06, O 2.11, O 2.13, O 2.18, O 2.26", "guest's_Bader_charge_e": 1.55, "cell's_moment_μB": 3.0, "guest's_Hirshfeld_moment_μB": 2.68, "highest_filled_level": {"over_the_film's_valence_edge_eV": 1.13, "share_on_the_guest": 0.86}, "lowest_empty_level": {"over_the_film's_valence_edge_eV": 3.26, "share_on_the_guest": 0.73}, "film's_strain_energy_eV": 1.78, "atoms_within_3.6_Å_of_the_guest_xyz": "O -0.57 1.97 -0.11; O 1.24 0.10 -1.70; O -0.84 -1.21 -1.54; O 1.00 -1.90 0.34; O -1.00 0.70 1.90; Si 0.42 -1.01 -2.58; Si -0.96 2.29 1.46; O -2.13 -1.92 0.68; Al 2.52 -1.23 0.91; Si -2.31 -1.73 -0.91; O 3.02 0.31 0.24; Si 0.51 -3.45 0.21; Al -0.95 3.06 -1.42; Si -1.37 -0.19 3.23; O -0.42 -1.47 3.19; O 2.31 -0.81 2.60"}, "highest_top": {"distance_from_the_lowest_site_Å": 9.6, "film's_bonds_changed_since_then": {"broken": {"Al–O": 2, "Si–O": 1}, "made": {"Al–O": 5, "Si–O": 1}}, "neighbours_Å": "O 2.09, O 2.21, O 2.32, O 2.47, O 2.68, O 2.69", "guest's_Bader_charge_e": 1.56, "cell's_moment_μB": 3.0, "guest's_Hirshfeld_moment_μB": 2.76, "highest_filled_level": {"over_the_film's_valence_edge_eV": -0.01, "share_on_the_guest": 0.87}, "lowest_empty_level": {"over_the_film's_valence_edge_eV": 2.28, "share_on_the_guest": 0.85}, "film's_strain_energy_eV": 2.94, "atoms_within_3.6_Å_of_the_guest_xyz": "O 1.97 0.16 -0.66; O -0.62 -2.10 -0.27; O 0.93 1.93 0.89; O -0.39 -0.34 -2.41; O 1.90 -0.98 1.60; O -2.02 -0.77 1.59; Si 2.55 -1.13 0.15; Al -2.33 -1.63 0.00; Al 2.16 1.92 -0.42; O -2.69 -0.40 -1.28; O 2.00 -2.51 -0.51; Si 0.57 -3.25 -0.08; O -2.94 1.58 0.10; Al -1.34 -0.70 3.24"}, "hops": [{"top_eV": 1.14, "neighbours_at_the_top_Å": "O 2.09, O 2.09, O 2.12, O 2.15, O 2.66", "next_site_eV": 0.74, "neighbours_there_Å": "O 2.08, O 2.21, O 2.26, O 2.33, O 2.36", "guest_moves_Å": 3.0, "film's_largest_move_Å": 0.9, "lesser_sites_passed": 1}, {"top_eV": 1.77, "neighbours_at_the_top_Å": "O 2.22, O 2.24, O 2.24, O 2.29, O 2.48", "next_site_eV": 1.45, "neighbours_there_Å": "O 2.20, O 2.20, O 2.32, O 2.38, O 2.39", "guest_moves_Å": 0.9, "film's_largest_move_Å": 1.2, "lesser_sites_passed": 2}, {"top_eV": 1.83, "neighbours_at_the_top_Å": "O 2.10, O 2.14, O 2.16, O 2.58", "next_site_eV": 1.17, "neighbours_there_Å": "O 2.05, O 2.07, O 2.12, O 2.12, O 2.29", "guest_moves_Å": 1.6, "film's_largest_move_Å": 0.6, "lesser_sites_passed": 1}, {"top_eV": 1.81, "neighbours_at_the_top_Å": "O 2.02, O 2.09, O 2.16, O 2.37, O 2.58", "next_site_eV": 0.97, "neighbours_there_Å": "O 2.07, O 2.10, O 2.16, O 2.19, O 2.39", "guest_moves_Å": 3.7, "film's_largest_move_Å": 0.6, "lesser_sites_passed": 1}, {"top_eV": 2.22, "neighbours_at_the_top_Å": "O 1.98, O 2.11, O 2.12, O 2.31, O 2.48", "next_site_eV": 1.62, "neighbours_there_Å": "O 2.03, O 2.09, O 2.12, O 2.18, O 2.21", "guest_moves_Å": 3.0, "film's_largest_move_Å": 0.6, "lesser_sites_passed": 1}, {"top_eV": 2.58, "neighbours_at_the_top_Å": "O 2.09, O 2.21, O 2.32, O 2.47, O 2.68, O 2.69", "next_site_eV": 2.25, "neighbours_there_Å": "O 2.16, O 2.17, O 2.23, O 2.31, O 2.38", "guest_moves_Å": 2.1, "film's_largest_move_Å": 1.0, "lesser_sites_passed": 2}], "film's_bonds_changed_at_the_end": {"broken": {"Al–O": 2, "Si–O": 1}, "made": {"Al–O": 5, "Si–O": 1}}, "lasting_change_in_the_film_eV": 0.0}}}, "doubts": ["Some of these results are doubtful; see the notes after them."], "notes_on_the_results": {"doubts": ["In cell 1 the guest leaves the film damaged, so a lower way probably exists, which may be a collective one."]}, "run_times": ["further relaxations at one charge, in r²SCAN at the searches' cutoff, in our DFT code, 2 runs (113 atoms): 126 to 150 s each on one H100.", "a stretch of the search for hops, in r²SCAN at the searches' cutoff, in our DFT code, 4 runs (113 atoms): 876 to 2,040 s each on one H100.", "relaxations of the film with the guest taken out, in r²SCAN at the searches' cutoff, in our DFT code, 3 runs (112 atoms): 201 to 223 s each on 4 vCPUs (AMD EPYC 9755).", "single points in r²SCAN, with the search for lower states, in our DFT code, 8 runs (112 to 113 atoms): 44 to 851 s each on 8 vCPUs (AMD EPYC 9755).", "bands that could complete a lower chain, in r²SCAN at the searches' cutoff, in our DFT code, 2 runs (113 atoms): 63 to 75 s each on one H100.", "single points in r²SCAN, then r²SCAN+rVV10, then PBEsol, with the search for lower states, in our DFT code, 4 runs (113 atoms): 186 to 329 s each on 8 vCPUs (AMD EPYC 9755).", "single points in HSE06, then DD-PBE0, with the search for lower states, in our DFT code, 4 runs (113 atoms): 27 to 38 s each on one H100.", "searches for saddles and their ends with a learned potential, and not DFT, 2 runs (113 atoms): 331 to 343 s each on one shared H100.", "saddles from proposed paths, in r²SCAN at the searches' cutoff, in our DFT code (113 atoms): 230 s on one H100."]}